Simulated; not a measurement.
{"formula": "Zr4Si3Sb5", "space_group": "P-4m2", "property": "optical response and colour of a metal", "method": {"name": "r²SCAN", "program": "dft", "known_error": "In our tests on 21 metals, its reflectance near 633 nm missed the measured one by 4 percentage points in the median, but by 19 to 28 in copper, TiN and AuAl₂, and in an earlier test by 38 in VN."}, "notes": ["The spectrum is that of independent particles, without local fields or spin–orbit coupling. The free electrons' damping isn't calculated, but taken as 0.1 eV. The transitions between bands are smeared by 0.1 eV, and their lifetimes, which would smooth peaks and dips, are left out.", "A reflectance is a flat surface's at normal incidence, and the colour is that of its mirror reflection in daylight. They and ε are means over polarisations. The film is free-standing and has that mean ε, and the sunlight is AM1.5G. The sphere is far smaller than the wavelength, and a value for a range is a mean over photon energy.", "The lowest plasmon is taken as the first energy at which ε₁ rises through zero with an ε₂ under 2, or under 5 if that zero is sharp. The strongest peak of energy loss can lie far higher. Over 8 eV ε₁ often grazes zero, so the plasmon can be many eV wide, and another zero could have counted. Its energy hasn't been tested against measurement."], "values": {"unscreened_plasma_energy_of_free_electrons_eV": 3.81, "least_unscreened_plasma_energy_over_polarisations_eV": 1.81, "polarisation_of_plasmon_and_onset": "across c", "lowest_plasmon_eV": 17.29, "interband_onset_eV": null, "reflectance_percent": {"450 nm": 53, "550 nm": 54, "633 nm": 50, "650 nm": 49}, "permittivity_at_633_nm": {"ε1": 17, "ε2": 21}, "interband_ε2": {"0.5 eV": 19, "0.75 eV": 18, "1 eV": 16, "1.25 eV": 15, "1.5 eV": 15, "2 eV": 21, "3 eV": 19, "5 eV": 15}, "colour_CIELAB": {"L*": 78, "a*": -3, "b*": 0, "C*": 3}, "sunlight_absorbed_by_an_opaque_piece_percent": 49, "daylight_through_a_10_nm_film_percent": 17, "width_of_hyperbolic_range_eV": 0.0, "absorption_of_a_small_sphere_in_water_um2_per_um3": {"400 to 700 nm": 9.2, "700 to 1350 nm": 4.6}, "mean_interband_ε2_from_800_to_2500_nm": 16}, "structure": {"cell": {"a": 3.84, "c": 17.342}, "sites": [["Zr", "2g", 0, 0.5, 0.1215], ["Zr", "2g", 0, 0.5, 0.6282], ["Si", "1a", 0, 0, 0], ["Si", "1b", 0.5, 0.5, 0], ["Si", "1c", 0.5, 0.5, 0.5], ["Sb", "1d", 0, 0, 0.5], ["Sb", "2g", 0, 0.5, 0.3019], ["Sb", "2g", 0, 0.5, 0.8108]], "relaxed_in": "r²SCAN", "starting_structure": "a calculated one from the Materials Project"}, "ground_state": {"method": "r²SCAN", "program": "dft", "energy_above_hull_meV_per_atom": 27, "magnetic_order": "none"}, "notes_on_the_results": {"notes": ["The free electrons' plasma energy is 3.81 eV (4.5 across c and 1.8 along c). The plasmon is given for light polarised across c, where the crystal conducts best. That polarisation's ε₁ first rises through zero at 0.98 eV, but with an ε₂ of 19 that is too damped to count as a plasmon. The lowest zero that is sharp, or has little loss, is the plasmon at 17.29 eV.", "Up to 8 eV, the mean ε₂ of the transitions between bands has a local peak of 27 at 2.3 eV. For light polarised across c, the ε₂ of the transitions between bands is already over 1 at 0.3 eV, the lowest energy that is looked at, so no onset is given. A clear window, in which it stays under 1 just above the plasmon, is looked for only where the plasmon lies under 5 eV.", "The absorption of a small sphere of it in water has no strong, clear peak between 0.5 and 5 eV, but rises to 36 μm² per μm³ by 5 eV. The sphere's plasmon needs ε₁ near −3.5 and a small ε₂.", "From 3.41 eV to 4.24 eV, ε₁ is negative for one polarisation and positive for another, and that is the widest of several such stretches. But to count as hyperbolic it has to be larger in size than ε₂ in both, and no such range is 0.05 eV wide. Within that stretch it comes nearest at 4.14 eV, where ε is 1.3 + 19i across c and −1.0 + 16i along c."]}, "run_times": {"this_property": ["r²SCAN single point with independent-particle optics (12 atoms, 256 k-points, 128-point k-mesh for the optics, 162 bands, k·p interpolation between the k-points): 2.2 min on 4 vCPUs (AMD EPYC)."]}}